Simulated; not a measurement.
{"formula": "SrHfO3", "space_group": "Pnma", "property": "band gap's change with temperature", "method": {"name": "the non-adiabatic theory of Allen, Heine and Cardona, with r²SCAN's electrons and harmonic phonons from displaced atoms in a supercell, and a learned potential's thermal expansion", "program": "VASP 6.6.1, with our DFT code for the Born charges, the electronic permittivity and the expansion's effect on the gap; UPET 0.3.1 for the learned potentials; phonopy 4.13.0 to test the phonons; and our own scripts for the force constants, the longest polar waves, Fröhlich's estimate and the expansion", "known_error": "In our tests on tetrahedral group IV, III–V and II–VI semiconductors, 12 slopes near 300 K were typically 12% off measurement, mostly too gentle, and 15 zero-point shifts 40% off (most against the values in Miglio et al., arXiv:2011.12765), mostly too large in size, but other crystals may err far more: in LiH the method missed nearly all of the gap's measured fall from 0 to 300 K."}, "notes": ["Each shift, and each change of the cell, is from the static crystal, whose atoms are at rest. A band edge's shift is positive upward in energy. The edges' wave vectors are the ground state's, and a real or warm crystal may order its valleys otherwise. Excitons, spin–orbit coupling and the phonons' anharmonicity are left out.", "The thermal expansion is by the quasi-harmonic approximation to first order, in the learned potential PET-OMAD, on a structure that the potential relaxed and DFT didn't. Its strains are put on the cell that is given, and DFT gives their effect on the gap.", "Such potentials' expansions are typically 10 to 20% off measurement, and sometimes far more, and they often err on which axis expands more.", "The phonons were calculated in one supercell, of 80 atoms and with one wave vector for its electrons, and interpolated to a mesh of 14×10×14, with a correction for longer polar waves.", "A broadening of the levels by 20 meV leaves the polar phonons' part of the slope unsure by about 20%, and usually too steep.", "With Hf, spin–orbit coupling can change an edge and its shift.", "Fröhlich's binding, αħω, is what the field of the polar phonons alone would give a carrier at its band edge, and is only for comparison. Its mass is the square of the mean of √m over directions and over the edge's bands, a polar phonon's energy from the edge.", "The gap at 300 K is the ground state's gap without spin–orbit coupling plus the shift, so it has that gap's error.", "The remaining notes are on the crystal's structure and ground state.", "The gap in r²SCAN is typically 20 to 30% too narrow, by our tests.", "With spin–orbit coupling a gap in r²SCAN is usually too narrow, so it needn't be nearer the real one than the gap without."], "caution": "Some of these results are doubtful; see the notes after them.", "values": {"slope_at_300_K_meV_per_K": -0.68, "zero_point_shift_meV": -644, "shift_at_300_K_meV": -760, "change_from_0_to_300_K_meV": -116, "band_gap_at_300_K_in_r²SCAN_eV": 4.02, "by_vibrations_at_a_fixed_lattice": {"slope_at_300_K_meV_per_K": -0.56, "zero_point_shift_meV": -628, "shift_at_300_K_meV": -719}, "by_thermal_expansion": {"slope_at_300_K_meV_per_K": -0.12, "zero_point_shift_meV": -16, "shift_at_300_K_meV": -41}, "valence_edge_at_a_fixed_lattice": {"at": "Γ", "slope_at_300_K_meV_per_K": 0.5, "zero_point_shift_meV": 464, "shift_at_300_K_meV": 549}, "conduction_edge_at_a_fixed_lattice": {"at": "Γ", "slope_at_300_K_meV_per_K": -0.07, "zero_point_shift_meV": -164, "shift_at_300_K_meV": -170}, "frohlich_coupling": {"hole": 8.4, "electron": 2.6}, "frohlich_binding_meV": {"hole": 589, "electron": 181}, "frohlich_mass_m_e": {"hole": 8.0, "electron": 0.76}, "mean_electronic_permittivity": 4.1, "mean_static_permittivity": 27.9, "mean_polar_phonon_meV": 70, "mean_phonon_meV": 37, "rms_displacement_along_one_axis_pm": {"O": {"0 K": 5.9, "300 K": 8.7}, "Sr": {"0 K": 4.1, "300 K": 8.5}, "Hf": {"0 K": 2.6, "300 K": 5.3}}, "volume_change_in_a_learned_potential_percent": {"0 K": 0.64, "300 K": 1.18}, "axes_change_at_300_K_in_a_learned_potential_percent": {"a": 0.13, "b": 0.46, "c": 0.59}}, "measured": ["Measured on SrHfO3 (Pnma): band gap 6.1 eV (film, spectroscopic ellipsometry).", "Measured: static permittivity 28 (single crystal).", "Measured: static permittivity 31 (ceramic, at 1 MHz)."], "structure": {"cell": {"a": 5.798, "b": 8.164, "c": 5.769}, "sites": [["Sr", "4c", 0.0264, 0.25, 0.4943], ["Hf", "4a", 0, 0, 0], ["O", "4c", 0.4848, 0.25, 0.5696], ["O", "8d", 0.2178, 0.5365, 0.7176]], "relaxed_in": "r²SCAN", "starting_structure": "a calculated one from the Materials Project"}, "ground_state": {"method": "r²SCAN", "program": "our DFT code", "energy_above_hull_meV_per_atom": 0, "band_gap_eV": 4.78, "band_gap_with_spin_orbit_eV": 4.67, "magnetic_order": "none"}, "notes_on_the_results": {"notes": ["A second learned potential, PET-MAD, gives its own expansion, likewise of a structure that it relaxed, which moves the gap by −12 meV at 0 K and −32 meV at 300 K, with a slope of −0.091 meV/K.", "Halving that mesh moves the shifts at 0 and 300 K by 3 and 3 meV, and the slope by 0.01 meV/K.", "Another valley lies close to the valence edge, and may shift differently.", "A hole couples so strongly that it may well trap itself, which this theory leaves out.", "In VASP's runs for the vibrations, the gap between the wave vectors of the ground state's edges is 4.79 eV before any shift."]}, "run_times": {"this_property": ["Our DFT code, r²SCAN single point, 8 runs (20 atoms): from 6 s (36 k-points) to 28 s (150 k-points) on 4 vCPUs, summing to 3.1 min.", "Our DFT code, r²SCAN DFPT permittivity and Born charges with their ground state (20 atoms, 36 k-points, 144-point k-mesh for the field's response in a reduced basis): 2.8 min on 16 vCPUs (Intel Xeon).", "The learned potential PET-OMAD, relaxation, and quasi-harmonic phonons in supercells (20-atom unit cell): 4.3 min on 4 vCPUs (AMD EPYC).", "Our DFT code, r²SCAN single point with band energies, 7 runs (20 atoms, 36 k-points, bands at 47 k-points): 6 to 31 s each on 16 vCPUs, summing to 77 s.", "Our DFT code, r²SCAN single point with band energies, 2 runs (20 atoms, 36 k-points): 28 s (bands at 20 k-points) and 30 s (bands at 17 k-points) on 4 vCPUs (Intel Xeon).", "The learned potential PET-MAD, relaxation, and quasi-harmonic phonons in supercells (20-atom unit cell): 5.1 min on 4 vCPUs (Intel Xeon)."]}}